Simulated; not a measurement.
{"formula": "Sc5Ag3", "space_group": "P4/mmm", "property": "orbital make-up of the electronic states", "method": {"name": "r²SCAN, with Löwdin's projections of the states", "program": "our DFT code", "known_error": "In our tests on 61 crystals, our DFT code and VASP agreed within 0.05 eV on a centre and 1 point on a share nine times in ten, but another choice of orbitals often changes a share by 10 to 60% of itself, and typically moves a centre by 0.1 eV, or by 0.3 for an early metal's d and 0.7 for a metal's p."}, "notes": ["Our DFT code projects the states on free atoms' orbitals, made orthogonal by Löwdin's method, and our own script averages over energy, so counts and shares are approximate.", "A shell's centre is the mean energy of the middle 80% of its filled states, over all its element's atoms, and its marks are the means around their 10% and 90% points. Its count includes its share of the bonds, so a formally empty shell has one too.", "Energies are from the Fermi level, and states are counted down to −12 eV, or −17 for Sc 3d. A shell may have gaps between its marks, so its centre is a mean and needn't be a level. Weight in a distant band can pull a mark far out, and the centre too.", "Densities of states are of both spins, and are converged to about 5%, except beside narrow peaks and in dips. Those at the Fermi level are averaged over about 0.1 eV, so beside a steep edge they take in its tail.", "The rest of the states lies in shells that aren't named, such as most elements' outer s, or in no orbital, as between the atoms. Most metals' empty p shells aren't projected on, so their neighbours' counts and shares take in part of that weight.", "The d shell of Sc is wide enough to take in part of the neighbours' states, so its weight in the filled states and at the Fermi level can be too high.", "The remaining notes are on the crystal's structure and ground state.", "r²SCAN can give a metal moments that are too large, or that the real one lacks, and can choose the wrong order."], "caution": "The crystal's structure or ground state is in some doubt; see the notes after the results.", "values": {"filled_shells": {"Sc 3d": {"electrons_per_atom": 1.9, "centre_eV": -1.28, "lower_mark_eV": -4.4, "upper_mark_eV": -0.2}, "Ag 4d": {"electrons_per_atom": 9.7, "centre_eV": -5.32, "lower_mark_eV": -5.7, "upper_mark_eV": -4.8}}, "states_at_the_fermi_level_per_eV_per_atom": 0.68, "mean_states_per_eV_per_atom_in_ranges_from_the_fermi_level": {"−1.5 to 0 eV": 0.75, "−0.3 to 0 eV": 0.77, "0 to 0.3 eV": 0.72, "0 to 1.5 eV": 1.15}, "shares_at_the_fermi_level_percent": {"Sc 3d": 70, "Ag 4d": 3, "the rest": 27}, "states_at_the_fermi_level_per_eV_per_atom_of_its_element": {"Sc 3d": 0.76, "Ag 4d": 0.055}}, "structure": {"cell": {"a": 3.394, "c": 14.721}, "sites": [["Sc", "1a", 0, 0, 0], ["Sc", "2g", 0, 0, 0.2342], ["Sc", "2h", 0.5, 0.5, 0.3826], ["Ag", "1b", 0, 0, 0.5], ["Ag", "2h", 0.5, 0.5, 0.1202]], "relaxed_in": "r²SCAN", "starting_structure": "a calculated one from the Alexandria database"}, "ground_state": {"method": "r²SCAN", "program": "our DFT code", "energy_above_hull_meV_per_atom": 25, "magnetic_order": "antiferromagnetic", "kind_of_order_is_decided_in_this_method": false}, "notes_on_the_results": {"notes": ["Within 1.5 eV of the Fermi level the density of states, per eV and atom and averaged over about 0.1 eV, is highest (1.75) at the upper end of that range. Within 1.5 eV of the Fermi level it is lowest (0.41) at the lower end of that range.", "The remaining notes are on the crystal's structure and ground state.", "The magnetic order is undecided, since the lowest states are too close to rank with confidence."]}, "run_times": {"this_property": ["Our DFT code, r²SCAN single point with density of states (16 atoms, 363 k-points, 1,083-point k-mesh for the density of states, spin-polarised): 77 s on 16 vCPUs (AMD EPYC)."]}}